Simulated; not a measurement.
{"formula": "Ti3Ir2Zn", "space_group": "P-3m1", "property": "electric field gradients and quadrupole couplings", "method": {"name": "r²SCAN", "program": "dft", "known_error": "These runs use's own PAW data, which differ from the ground state's."}, "notes": ["The gradients are for atoms at rest. Vzz is the tensor's principal value of largest size. A coupling is the size of eQVzz/h, for the isotope's tabulated quadrupole moment Q (Stone, IAEA, INDC(NDS)-0833, 2021). A site's number counts its element's sites in the structure's order.", "Spin–orbit coupling is left out, which can move the gradients at and beside Ir. In our tests it moved some heavy elements' by next to nothing, and Bi's in Bi₂Se₃ by over half."], "caution": "Some of these results are doubtful; see the notes after them.", "values": {"sites": {"Ti1": {"Vzz_1e21_V_per_m2": -0.5, "asymmetry": 0.0, "isotope": "49Ti", "quadrupole_coupling_size_MHz": 3.01, "highest_NQR_line_MHz": 0.645}, "Ti2": {"Vzz_1e21_V_per_m2": -0.16, "asymmetry": 0.0, "isotope": "49Ti", "quadrupole_coupling_size_MHz": 0.955, "highest_NQR_line_MHz": 0.205}, "Ir": {"Vzz_1e21_V_per_m2": 8.02, "asymmetry": 0.0, "Vzz_axis": "along c (towards a neighbouring Ti)", "isotope": "191Ir", "quadrupole_coupling_size_MHz": 158, "highest_NQR_line_MHz": 79.2}, "Zn": {"Vzz_1e21_V_per_m2": -1.39, "asymmetry": 0.0, "isotope": "67Zn", "quadrupole_coupling_size_MHz": 4.1, "highest_NQR_line_MHz": 1.23}}}, "structure": {"cell": {"a": 4.368, "c": 5.5}, "sites": [["Ti", "1a", 0, 0, 0], ["Ti", "2d", "1/3", "2/3", 0.3214], ["Ir", "2d", "1/3", "2/3", 0.7917], ["Zn", "1b", 0, 0, 0.5]], "relaxed_in": "r²SCAN", "starting_structure": "a calculated one from the Alexandria database"}, "ground_state": {"method": "r²SCAN", "program": "dft", "energy_above_hull_meV_per_atom": 48, "magnetic_order": "none"}, "notes_on_the_results": {"notes": ["By Löwdin's projections in the DFT code, Ir's d orbitals hold 8.06 electrons, and dxy + dx²−y² − (dxz + dyz)/2 − dz² is −0.02, with z along the axis of Vzz. These counts move charge from anions to cations, so they compare only between sites with like neighbours, and to about 0.03 electron. A positive imbalance makes Vzz more positive, but uneven p orbitals, which aren't counted, often outweigh it.", "The gradient at Ir is less sure than the known error says.", "At Ti1, Ti2 and Zn, a coarser mesh of k-points may change the gradient by up to a quarter, or by 0.04 × 10²¹ V/m² where it is small."]}, "run_times": {"this_property": ["r²SCAN single point with electric field gradients (6 atoms, 4,500 k-points): 84 s on 4 vCPUs (Intel Xeon).", "r²SCAN single point with electric field gradients on a coarser k-mesh as a check (6 atoms, 2,304 k-points): 24 s on 4 vCPUs (Intel Xeon).", "r²SCAN single point (6 atoms, 972 k-points): 17 s on 4 vCPUs (Intel Xeon).", "Together these used 8.3 vCPU-minutes."]}}